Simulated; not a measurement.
{"material": "amorphous Al₀.₆Si₀.₄O₁.₇ on GaAs", "family": "amorphous insulators on silicon, germanium and other cubic channels", "design": {"channel": "GaAs", "host": "Al", "guest": "Si", "share": 0.4, "nitrogen": 0}, "what": "one cell of amorphous Al₀.₆Si₀.₄O₁.₇", "formula": "Al26O73Si17", "method": "Quenched from the melt with the learned potential PET-MAD, which also gave the vibrations, and relaxed with its cell in r²SCAN (our DFT code). The gap with vibrations is from one snapshot, so its difference from the gap at rest is noisy. A gap is at Γ. It passes over one filled level for every 20 anions, and up to as many empty ones that are spread over fewer than ten atoms. The optical permittivity is from r²SCAN in VASP.", "check_against_measurements": {"summary": "This method failed its check, against internal photoemission from one group on 12 channels and photoemission from seven groups on silicon. Between channels, a change in the insulator's conduction edge over the channel's valence edge was 0.68 eV off (root mean square), where 0.5 was allowed and predicting no change gives 0.70. A change of insulator was 0.69 eV off for electrons, against 0.64, and 0.87 for holes, against 0.92. Without silica, both were about twice as far off as predicting no change. Against internal photoemission, the conduction edges of insulators other than silica lay 0.5 eV too low on silicon, on average, and 0.5 eV too high on germanium. Barriers for holes were 0.7 eV too high on average, and Al₂O₃'s and HfO₂'s on silicon 0.9 to 2.3 eV too high. Nine of the alloy channels weren't compared, SiGe among them. The channel's gap, which the barrier for electrons subtracts, is unchecked, as are the density, the permittivity and the bonds.", "properties": {}}, "caveats": ["By our own rule, a cell is partly crystallised if its cations' strongest Bragg peak is over half a perfect crystal's. Glassy ones have 0.15 to 0.4 of it, and some lie between.", "The hybrid's gaps of these glasses can miss those of real films by about 2 eV either way. Silica's is 9.9 eV against a measured 8.9 (Afanas'ev and Stesmans, 2000)."], "quench_ps": 13.8, "partly_crystallised": false, "density_g_cm3": 2.282, "optical_permittivity_zz": 2.23, "gap_ev": {"r2scan": 4.429, "hse06": 5.529, "dielectric_dependent_pbe0": 8.296, "dielectric_dependent_pbe0_with_vibrations": 8.14}, "cations": {"Al": {"anions_around": 4.154, "median_bond_angstrom": 1.779}, "Si": {"anions_around": 4.0, "median_bond_angstrom": 1.617}}, "largest_force_left_ev_angstrom": 0.062, "structure_from_learned_potential": {"lattice_angstrom": [[11.975, 0.0, 0.0], [0.0, 11.975, 0.0], [0.0, 0.0, 11.975]], "sites_fractional": [["O", 0.3217, 0.9954, 0.29], ["O", 0.0865, 0.9054, 0.5977], ["O", 0.6074, 0.9937, 0.305], ["O", 0.7688, 0.8639, 0.9489], ["Al", 0.313, 0.6711, 0.1324], ["Al", 0.2817, 0.4435, 0.5825], ["Al", 0.7237, 0.6794, 0.1753], ["Al", 0.4811, 0.4907, 0.3876], ["O", 0.3299, 0.6179, 0.273], ["O", 0.1564, 0.4624, 0.2594], ["O", 0.3232, 0.9829, 0.0708], ["Al", 0.5676, 0.1164, 0.357], ["O", 0.6691, 0.0261, 0.5683], ["O", 0.071, 0.5204, 0.9607], ["Al", 0.928, 0.4805, 0.9663], ["Si", 0.0533, 0.0038, 0.0588], ["Al", 0.8485, 0.6609, 0.7763], ["O", 0.2583, 0.4123, 0.9295], ["O", 0.4177, 0.71, 0.0449], ["Al", 0.6897, 0.5469, 0.3833], ["O", 0.9296, 0.7747, 0.7534], ["Al", 0.0921, 0.4883, 0.1186], ["O", 0.8417, 0.7366, 0.1173], ["Al", 0.732, 0.2643, 0.7389], ["O", 0.3414, 0.9766, 0.8563], ["O", 0.5513, 0.8766, 0.1078], ["Al", 0.9933, 0.3121, 0.7987], ["O", 0.4664, 0.1931, 0.2783], ["O", 0.6152, 0.4315, 0.4382], ["O", 0.6534, 0.2121, 0.4205], ["O", 0.3453, 0.5339, 0.6671], ["O", 0.2748, 0.1683, 0.9544], ["O", 0.9374, 0.3441, 0.9234], ["Al", 0.6548, 0.9127, 0.2027], ["O", 0.6368, 0.6795, 0.0472], ["O", 0.5866, 0.4978, 0.9081], ["O", 0.5522, 0.3258, 0.0585], ["O", 0.6959, 0.9058, 0.7447], ["O", 0.0567, 0.2579, 0.5436], ["Al", 0.3924, 0.2866, 0.3739], ["Si", 0.7497, 0.0149, 0.6791], ["Si", 0.6842, 0.8298, 0.8515], ["O", 0.6591, 0.773, 0.2717], ["Si", 0.1607, 0.2201, 0.6517], ["O", 0.7401, 0.4513, 0.0351], ["O", 0.4856, 0.9614, 0.6734], ["O", 0.3796, 0.7654, 0.7288], ["O", 0.9913, 0.6476, 0.516], ["Si", 0.9674, 0.3564, 0.6021], ["O", 0.1726, 0.6843, 0.6422], ["Si", 0.6332, 0.3838, 0.9647], ["Al", 0.9814, 0.243, 0.1509], ["Si", 0.6037, 0.3046, 0.5036], ["O", 0.1885, 0.6798, 0.4143], ["O", 0.0414, 0.4148, 0.6979], ["O", 0.272, 0.9254, 0.4904], ["O", 0.583, 0.8335, 0.5101], ["O", 0.8801, 0.292, 0.69], ["Si", 0.3726, 0.9503, 0.4059], ["Al", 0.4609, 0.3003, 0.1668], ["O", 0.4677, 0.2915, 0.4967], ["Si", 0.8427, 0.862, 0.0647], ["O", 0.1083, 0.0585, 0.4298], ["Al", 0.4213, 0.8876, 0.7786], ["O", 0.9682, 0.9016, 0.0386], ["O", 0.065, 0.2385, 0.2767], ["O", 0.9131, 0.4358, 0.5083], ["O", 0.7366, 0.5431, 0.2416], ["Si", 0.5566, 0.9534, 0.5633], ["O", 0.1589, 0.5024, 0.5042], ["O", 0.2031, 0.0968, 0.6165], ["O", 0.4509, 0.3982, 0.2791], ["Al", 0.9673, 0.8804, 0.67], ["Al", 0.8155, 0.4373, 0.162], ["O", 0.8452, 0.5801, 0.9007], ["O", 0.9949, 0.1218, 0.0761], ["Al", 0.2924, 0.7454, 0.337], ["O", 0.6567, 0.3117, 0.6238], ["O", 0.2545, 0.3086, 0.6238], ["O", 0.5501, 0.8274, 0.8958], ["O", 0.7825, 0.9457, 0.1491], ["Al", 0.1114, 0.1997, 0.4087], ["Al", 0.5636, 0.7674, 0.3858], ["Si", 0.2045, 0.5344, 0.9377], ["Al", 0.2405, 0.2943, 0.0096], ["Al", 0.2931, 0.6543, 0.7251], ["Al", 0.2317, 0.5318, 0.3662], ["O", 0.2185, 0.5754, 0.0762], ["O", 0.4151, 0.8194, 0.3747], ["O", 0.7054, 0.6985, 0.8207], ["Si", 0.2588, 0.9439, 0.1801], ["Al", 0.6956, 0.589, 0.934], ["O", 0.8741, 0.9831, 0.6426], ["O", 0.1294, 0.9772, 0.1722], ["Si", 0.8826, 0.5684, 0.5403], ["O", 0.8583, 0.3053, 0.189], ["O", 0.3475, 0.4709, 0.4436], ["O", 0.2422, 0.6304, 0.8601], ["O", 0.0956, 0.2131, 0.7676], ["O", 0.1394, 0.9984, 0.9539], ["Al", 0.1894, 0.3157, 0.2337], ["Si", 0.5322, 0.7749, 0.0264], ["O", 0.3121, 0.2972, 0.1423], ["O", 0.2621, 0.8041, 0.2019], ["O", 0.8442, 0.5697, 0.6668], ["Si", 0.161, 0.9954, 0.5358], ["O", 0.4724, 0.0249, 0.4622], ["O", 0.6857, 0.307, 0.8698], ["Si", 0.2714, 0.0345, 0.9518], ["Si", 0.1237, 0.6339, 0.5333], ["O", 0.9437, 0.5012, 0.1189], ["O", 0.1112, 0.3324, 0.0959], ["O", 0.7413, 0.1221, 0.7541], ["O", 0.7876, 0.6122, 0.4582], ["O", 0.5543, 0.6188, 0.3816], ["O", 0.2465, 0.2664, 0.3685]]}, "structure_after_r2scan": {"lattice_angstrom": [[11.872, 0.048, 0.203], [0.048, 12.077, 0.22], [0.203, 0.22, 11.921]], "sites_fractional": [["O", 0.313, 0.9854, 0.2954], ["O", 0.1057, 0.9283, 0.6448], ["O", 0.6076, 0.9976, 0.2906], ["O", 0.7751, 0.8605, 0.9362], ["Al", 0.3085, 0.6692, 0.124], ["Al", 0.2819, 0.4567, 0.5853], ["Al", 0.7241, 0.6781, 0.1716], ["Al", 0.4795, 0.4867, 0.3817], ["O", 0.3313, 0.6138, 0.2644], ["O", 0.1531, 0.461, 0.2619], ["O", 0.3252, 0.997, 0.0756], ["Al", 0.569, 0.1132, 0.3526], ["O", 0.6759, 0.0183, 0.5541], ["O", 0.0648, 0.5151, 0.9626], ["Al", 0.9206, 0.4729, 0.9711], ["Si", 0.0534, 0.0044, 0.062], ["Al", 0.8513, 0.6588, 0.7745], ["O", 0.2614, 0.4214, 0.934], ["O", 0.4158, 0.7041, 0.0327], ["Al", 0.688, 0.5435, 0.3834], ["O", 0.932, 0.7725, 0.7542], ["Al", 0.0862, 0.4865, 0.1213], ["O", 0.8432, 0.7363, 0.1103], ["Al", 0.7306, 0.258, 0.7343], ["O", 0.3511, 0.9889, 0.8601], ["O", 0.542, 0.867, 0.1079], ["Al", 0.9903, 0.3088, 0.8042], ["O", 0.4623, 0.1899, 0.2822], ["O", 0.6135, 0.4254, 0.432], ["O", 0.6522, 0.2077, 0.4153], ["O", 0.3436, 0.5544, 0.6561], ["O", 0.2775, 0.1791, 0.9529], ["O", 0.9368, 0.3386, 0.9313], ["Al", 0.6479, 0.9095, 0.1941], ["O", 0.6368, 0.6769, 0.0449], ["O", 0.5911, 0.4919, 0.9104], ["O", 0.5551, 0.3167, 0.0593], ["O", 0.7, 0.9008, 0.7333], ["O", 0.0632, 0.2651, 0.5499], ["Al", 0.3912, 0.2828, 0.3791], ["Si", 0.7522, 0.0117, 0.6667], ["Si", 0.6873, 0.8277, 0.8447], ["O", 0.6576, 0.7705, 0.2681], ["Si", 0.1679, 0.2302, 0.6573], ["O", 0.7449, 0.4372, 0.0367], ["O", 0.4913, 0.9619, 0.6702], ["O", 0.3704, 0.7769, 0.7382], ["O", 0.9882, 0.6525, 0.5079], ["Si", 0.9692, 0.3597, 0.6064], ["O", 0.1669, 0.6986, 0.631], ["Si", 0.6395, 0.3766, 0.9649], ["Al", 0.9807, 0.2384, 0.1625], ["Si", 0.6029, 0.2982, 0.4998], ["O", 0.1878, 0.682, 0.4046], ["O", 0.0367, 0.4164, 0.7035], ["O", 0.2788, 0.9303, 0.5079], ["O", 0.5845, 0.8281, 0.5077], ["O", 0.8801, 0.29, 0.6936], ["Si", 0.372, 0.9447, 0.4096], ["Al", 0.4594, 0.2962, 0.1687], ["O", 0.4659, 0.2857, 0.5], ["Si", 0.8435, 0.861, 0.0539], ["O", 0.1079, 0.0575, 0.4507], ["Al", 0.422, 0.8943, 0.781], ["O", 0.9697, 0.906, 0.031], ["O", 0.0649, 0.233, 0.2859], ["O", 0.9166, 0.4398, 0.5107], ["O", 0.7323, 0.5409, 0.2393], ["Si", 0.561, 0.9481, 0.5574], ["O", 0.1566, 0.5098, 0.5078], ["O", 0.2228, 0.1157, 0.6142], ["O", 0.4514, 0.3936, 0.2782], ["Al", 0.9746, 0.887, 0.6832], ["Al", 0.8102, 0.4292, 0.1686], ["O", 0.8431, 0.575, 0.8998], ["O", 0.9946, 0.1201, 0.0877], ["Al", 0.2991, 0.7409, 0.3273], ["O", 0.6586, 0.3069, 0.6174], ["O", 0.257, 0.3253, 0.6372], ["O", 0.5525, 0.8293, 0.8929], ["O", 0.7749, 0.9427, 0.1328], ["Al", 0.1117, 0.1967, 0.419], ["Al", 0.5631, 0.7611, 0.3873], ["Si", 0.1975, 0.5387, 0.936], ["Al", 0.2419, 0.3005, 0.0124], ["Al", 0.2854, 0.6689, 0.7183], ["Al", 0.2288, 0.5308, 0.3639], ["O", 0.208, 0.5813, 0.0735], ["O", 0.414, 0.8146, 0.3771], ["O", 0.7052, 0.6971, 0.8177], ["Si", 0.258, 0.9426, 0.1806], ["Al", 0.6928, 0.5881, 0.9307], ["O", 0.881, 0.9831, 0.6355], ["O", 0.1253, 0.9664, 0.1746], ["Si", 0.8815, 0.5708, 0.5369], ["O", 0.856, 0.2998, 0.2034], ["O", 0.3448, 0.47, 0.4418], ["O", 0.2259, 0.6345, 0.851], ["O", 0.0959, 0.2128, 0.7718], ["O", 0.1447, 0.0084, 0.9575], ["Al", 0.1872, 0.3148, 0.2388], ["Si", 0.5304, 0.7715, 0.0226], ["O", 0.311, 0.2977, 0.1446], ["O", 0.2701, 0.8031, 0.1934], ["O", 0.8417, 0.5736, 0.6646], ["Si", 0.1732, 0.0058, 0.557], ["O", 0.4761, 0.0174, 0.4563], ["O", 0.6897, 0.3022, 0.8669], ["Si", 0.2765, 0.0465, 0.9539], ["Si", 0.1213, 0.6412, 0.5273], ["O", 0.9368, 0.4964, 0.1234], ["O", 0.1092, 0.3323, 0.1027], ["O", 0.7348, 0.1158, 0.7413], ["O", 0.7854, 0.6087, 0.4534], ["O", 0.5512, 0.6148, 0.3832], ["O", 0.2448, 0.2657, 0.3742]]}, "run_times": ["r²SCAN and HSE06 on the channel's crystal in our DFT code (8 atoms): 46 s on 16 vCPUs (Intel Xeon).", "melt, quench and vibrations of the glass with PET-MAD, 6 runs (116 atoms): 2,317 to 2,415 s each on 4 vCPUs (AMD EPYC).", "r²SCAN relaxation of the glass in our DFT code, 6 runs (116 atoms): 118 to 211 s each on 16 vCPUs (AMD EPYC, Intel Xeon).", "levels of the glass in our DFT code, once with HSE06 and twice with dielectric-dependent PBE0, 6 runs (116 atoms): 167 to 314 s each on 16 vCPUs (AMD EPYC, Intel Xeon).", "melt and quench of the insulator on the channel with PET-MAD, 10 runs (254 atoms): 567 to 1,715 s each on 16 vCPUs (AMD EPYC, Intel Xeon).", "r²SCAN relaxation of the stack in our DFT code, 10 runs (254 atoms): 261 to 694 s each on 16 vCPUs (Intel Xeon)."]}